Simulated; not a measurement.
{"formula": "TaFe5Pt6", "space_group": "Cmmm", "property": "electric field gradients and quadrupole couplings", "method": {"name": "r²SCAN", "program": "dft", "known_error": "These runs use the DFT code's usual PAW data, as the ground state did."}, "notes": ["The gradients are for atoms at rest. Vzz is the tensor's principal value of largest size. A coupling is the size of eQVzz/h, for the isotope's tabulated quadrupole moment Q (Stone, IAEA, INDC(NDS)-0833, 2021). A site's number counts its element's sites in the structure's order.", "Spin–orbit coupling is left out, which can move the gradients at and beside Ta and Pt. In our tests it moved some heavy elements' by next to nothing, and Bi's in Bi₂Se₃ by over half.", "At Ta, Fe1, Fe2 and Fe3, a coarser mesh of k-points may change the gradient by up to a quarter, or by 0.04 × 10²¹ V/m² where it is small.", "The gradients are those of the magnetic state, whose order, uneven filling of the orbitals or slight distortion can give a site a gradient or an asymmetry that the structure's symmetry forbids. Where it makes a site's atoms differ, the largest is given. An NQR line leaves out the hyperfine field of that order, which would split it.", "The remaining notes are on the crystal's structure and ground state.", "r²SCAN puts the magnetic metals Cr, Fe and Co too low in energy beside many of their compounds, so one that has been made can seem unstable, most of all where that element is among its competing phases.", "r²SCAN can give a metal moments that are too large, or that the real one lacks, and can choose the wrong order."], "values": {"sites": {"Ta": {"Vzz_1e21_V_per_m2": -5.83, "asymmetry": 0.38, "isotope": "181Ta", "quadrupole_coupling_size_MHz": 447, "highest_NQR_line_MHz": 94.3}, "Fe1": {"Vzz_1e21_V_per_m2": 4.04, "asymmetry": 0.51}, "Fe2": {"Vzz_1e21_V_per_m2": 4.55, "asymmetry": 0.05}, "Fe3": {"Vzz_1e21_V_per_m2": 3.36, "asymmetry": 0.28}, "Pt1": {"Vzz_1e21_V_per_m2": 8.33, "asymmetry": 0.39, "Vzz_axis": "along c"}, "Pt2": {"Vzz_1e21_V_per_m2": 5.84, "asymmetry": 0.04, "Vzz_axis": "at 60° to its shortest bond (to Fe)"}}}, "structure": {"cell": {"a": 3.861, "b": 11.613, "c": 7.625}, "sites": [["Ta", "2a", 0, 0, 0], ["Fe", "2d", 0, 0, 0.5], ["Fe", "4i", 0, 0.3278, 0], ["Fe", "4j", 0, 0.3361, 0.5], ["Pt", "4l", 0, 0.5, 0.2492], ["Pt", "8n", 0, 0.1674, 0.2535]], "relaxed_in": "r²SCAN", "starting_structure": "a calculated one from the Alexandria database"}, "ground_state": {"method": "r²SCAN", "program": "dft", "energy_above_hull_meV_per_atom": 10, "magnetic_order": "ferromagnetic"}, "notes_on_the_results": {"notes": ["By Löwdin's projections in the DFT code, Pt1's d orbitals hold 8.97 electrons, and dxy + dx²−y² − (dxz + dyz)/2 − dz² is −0.01, with z along the axis of Vzz; Pt2's d orbitals hold 9.01 electrons, and dxy + dx²−y² − (dxz + dyz)/2 − dz² is −0.01, with z along the axis of Vzz. These counts move charge from anions to cations, so they compare only between sites with like neighbours, and to about 0.03 electron. A positive imbalance makes Vzz more positive, but uneven p orbitals, which aren't counted, often outweigh it.", "The gradient at Pt1 and Pt2 is what is left of large parts that cancel.", "We haven't compared a gradient at Pt1 and Pt2 with measurement, so the known error doesn't cover it."]}, "run_times": {"this_property": ["r²SCAN single point with electric field gradients (12 atoms, 1,080 k-points, spin-polarised): 1.9 min on 16 vCPUs (Intel Xeon).", "r²SCAN single point with electric field gradients on a coarser k-mesh as a check (12 atoms, 540 k-points, spin-polarised): 39 s on 16 vCPUs (Intel Xeon).", "r²SCAN single point (12 atoms, 540 k-points, spin-polarised): 55 s on 16 vCPUs (AMD EPYC).", "Together these used 55 vCPU-minutes."]}}